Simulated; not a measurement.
{"formula": "BiRuSe", "space_group": "P2_1/c", "property": "point defect", "of": {"defect": "P on Se's site"}, "method": {"name": "r²SCAN supercell at one k-point, searched from several starting structures in PBEsol, corrected for its size, and set against HSE06's band edges", "program": "VASP 6.6.1, with our DFT code for the band edges and the permittivity, and pydefect 0.10.1 for the correction", "known_error": "Twenty-four acceptors' levels were 0.26 eV from measured ones on average, and mostly too deep; formation energies were 0.5 eV off for Schottky and Frenkel pairs, nearly all in halides, and a like calculation of neutral oxygen vacancies was 0.8 eV off."}, "notes": ["Charges from +1 to −1 were calculated, in a supercell of 48 atoms whose images lie 9.7 Å apart. There, at one mean-value k-point, away from Γ, VASP relaxed nine defect structures with PBEsol, and then, with r²SCAN, the best at each charge that the defect held. A relaxation stops, often at its first step in the second functional, once it is predicted to gain under 4 meV more in the first or 8 meV in the second, and that gain is counted. One that runs out of steps may have up to 50 meV left. The size correction (after Kumagai and Oba) uses a static permittivity of 35 to 39 by axis.", "Only the nearest neighbours are listed, so longer bonds may be left out.", "The remaining notes are on the crystal's structure and ground state.", "Without spin–orbit coupling, the gap in r²SCAN of a compound of Pb, Bi or Po can be far wider than the real one, as it is in PbTe and Bi₂Te₃."], "values": {"host_band_gap_eV": 0.94, "stable_charges": [1, -1], "transition_levels": [{"charges": "+1/-1", "above_valence_band_eV": 0.32, "below_conduction_band_eV": 0.62}], "formation_energy_with_fermi_level_at_valence_band_top_eV": {"+1": 0.55, "-1": 1.19}, "formation_energy_with_fermi_level_in_mid_gap_eV": 0.72, "growth_for_these_energies": {"favours_the_defect": "most", "chemical_potentials_from_elements_at_0_K_eV": {"P": -1.18, "Se": -0.76}, "in_equilibrium_with": ["elemental Bi", "solid Ru₃P₂ from Alexandria", "solid RuPSe from our own calculations"]}}, "structure": {"cell": {"a": 6.55, "b": 6.444, "c": 6.568, "beta": 113.34}, "sites": [["Bi", "4e", 0.145, 0.1375, 0.3749], ["Ru", "4e", 0.2966, 0.5123, 0.3024], ["Se", "4e", 0.3524, 0.6356, 0.6761]], "relaxed_in": "r²SCAN", "starting_structure": "a calculated one, made by putting other elements into a structure from the Materials Project or the Crystallography Open Database and relaxing it with the learned potential PET-OMat"}, "ground_state": {"method": "r²SCAN", "program": "our DFT code", "energy_above_hull_meV_per_atom": 0, "magnetic_order": "none"}, "notes_on_the_results": {"notes": ["Aligned by the mean electrostatic potential, HSE06's valence-band top lies 0.33 eV below r²SCAN's, and its conduction-band bottom 0.13 eV above r²SCAN's, whose gap is 0.49 eV with the supercell's settings. These values leave out spin–orbit coupling, which narrows the ground state's gap by 0.05 eV. Unless it is said below, a deep level stays put while those edges move, so its depth changes by that edge's shift.", "The level (+1/−1) takes more than one electron at once (negative U), and there the charge 0 lies 0.31 eV higher by a hydrogen-like estimate.", "At a charge of −1, it has 3 Ru at 2.36 to 2.39 Å and 1 Bi at 2.76 Å, where Se had 3 Ru at 2.44 to 2.49 Å and 1 Bi at 2.84 Å. At a charge of +1, it has 3 Ru at 2.28 Å, where Se had 3 Ru at 2.44 to 2.49 Å and 1 Bi at 2.84 Å (of which 1 Bi is now 3.32 Å away), and lies 0.4 Å off the site."]}, "run_times": {"this_property": ["Our DFT code, r²SCAN single point (12 atoms, 40 k-points): 11 s on 4 vCPUs (AMD EPYC).", "Our DFT code, HSE06 single point with band energies (12 atoms, 64 k-points, bands at 6 k-points): 3.3 min on 16 vCPUs (AMD EPYC).", "Our DFT code, HSE06 single point (12 atoms, 64 k-points): 2.4 min on 16 vCPUs (AMD EPYC).", "Our DFT code, r²SCAN single point with band energies (12 atoms, 80 k-points, bands at 4 k-points): 16 s on 4 vCPUs (AMD EPYC).", "Our DFT code, r²SCAN DFPT Γ-point phonons, permittivity and Born charges with their ground state (12 atoms, 150 k-points, further k-points of its own for the field's response): 4.4 min on 16 vCPUs (AMD EPYC).", "pydefect, finite-size charge corrections, 8 runs: 2 to 3 s each on 4 vCPUs (AMD EPYC), summing to 17 s.", "Its runs, timed or not, include those on the perfect crystal, and any on an element, but not those behind its hull of competing phases."]}}